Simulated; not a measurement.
{"formula": "HfZr3Sb2", "space_group": "P-4m2", "property": "Bader charges", "method": {"name": "r²SCAN, with Bader's analysis of the density", "program": "our DFT code", "known_error": "In our tests on over 100 crystals, our DFT code's and VASP's mean charges of an element differed by 0.01 e in the median, and by about 0.3 e at most, in perchlorates, where our DFT code's match a calculation with all the electrons."}, "notes": ["Sites are numbered by element in the order of the structure's list, and are given only where an element's atoms differ by 0.05 e or more.", "A Bader charge is not an oxidation state: in a salt it's usually smaller, and in an alloy it also counts how the atoms share the space.", "Our own script averages the atoms' charges, and gives any maximum of the density on a bond between two like atoms of a non-metal or metalloid to those atoms.", "Electrons between the atoms, as in an electride, count as an atom's unless the density has a maximum there.", "The values leave out spin–orbit coupling."], "structure": {"cell": {"a": 4.086, "c": 8.079}, "sites": [["Hf", "1a", 0, 0, 0], ["Zr", "1b", 0.5, 0.5, 0], ["Zr", "2g", 0, 0.5, 0.3649], ["Sb", "2g", 0, 0.5, 0.7293]], "relaxed_in": "r²SCAN", "starting_structure": "a calculated one from the Alexandria database"}, "values": {"mean_charges_e": {"Hf": 0.55, "Zr": 1.04, "Sb": -1.84}, "charges_of_unlike_sites_e": {"Zr1": 0.7, "Zr2": 1.21}, "mean_basin_volumes_Å3": {"Hf": 18.9, "Zr": 17.9, "Sb": 31.2}}, "ground_state": {"method": "r²SCAN", "program": "our DFT code", "energy_above_hull_meV_per_atom": 14, "magnetic_order": "none"}, "run_times": {"this_property": ["Our DFT code, r²SCAN single point with Bader charges (6 atoms, 648 k-points): 27 s on 4 vCPUs (AMD EPYC)."]}}